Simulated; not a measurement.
{"series": "IrO*, on the clean faces of conductors", "what_changes": "the face", "about": "These values are gathered from the members' own records, and the series may have further members that aren't given here. A pair of members is compared in the methods that have both. The methods disagree on it if two put it in opposite orders, each by more than any stated margin, and it's otherwise too close to tell if one is within that margin. Signs are counted likewise. A percentage is null where the mean size is within the margin. Agreement between methods doesn't show that they're right.", "quantities": [{"quantity": "the energy of Ir(solid) + H2O(g) → IrO* + H2(g), in eV", "methods_and_checks": ["Plane-wave PAW DFT. rev-vdW-DF2 made the structures and vibrations, from starts that learned potentials proposed, and r²SCAN+rVV10, optB88-vdW and RPBE are single points on those structures. optB88-vdW is close kin to rev-vdW-DF2, so their agreement shows little, and RPBE has no dispersion, so it binds large fragments too weakly. A star marks what is adsorbed. Each fragment is alone in its cell on a clean face, where a film that grows is crowded and rough. Energies are electronic, with no zero-point energy unless they say so. Against 9 binding energies of H, O and small molecules on Ru, Rh and Ir, derived from measurements, the mean absolute error was 0.33 eV (29% of the mean size) in rev-vdW-DF2, 0.49 (43%) in r²SCAN+rVV10, 0.33 (29%) in optB88-vdW and 0.29 (25%) in RPBE. In rev-vdW-DF2, all of them were too strong. RPBE's error is mostly that of NH₃ and two alkanes, which it binds too weakly or not at all. In rev-vdW-DF2, 7 differences between them of over 0.2 eV (0.61 on average) were 25% off, and 100% had the right sign. So rev-vdW-DF2 missed our pass mark (0.2 eV and 25%, with differences under 50% off and 85% right in sign). Trends between faces are barely tested. No measured case had a halogen, a precursor or a large ligand, or was on Mo or a compound. In all 26 whole reactions that were checked against tabulated enthalpies (of metal halides, carbonyls and RuO₄), all four methods put the way from the gaseous precursor to the film too far uphill, by a mean 1.6 to 1.9 eV a molecule (47% to 57% of the mean size). Their spread doesn't show this error, and how it's shared among the steps is unknown."], "members": [{"member": "Ir(100)", "rev-vdW-DF2": 0.25, "r²SCAN+rVV10": 0.29, "optB88-vdW": 0.13, "RPBE": 0.21}, {"member": "Ir(111)", "rev-vdW-DF2": 1.27, "r²SCAN+rVV10": 1.35, "optB88-vdW": 1.15, "RPBE": 1.26}, {"member": "Ir(211)", "rev-vdW-DF2": 0.21, "r²SCAN+rVV10": 0.2, "optB88-vdW": 0.15, "RPBE": 0.29}], "agreement": {"margin": 0.05, "all methods but RPBE": {"on_each_member's_sign": {"agree": 3, "disagree": 0}, "on_each_pair's_order": {"agree": 2, "disagree": 0, "too_close_to_tell": 1}}, "all methods": {"on_each_member's_sign": {"agree": 3, "disagree": 0}, "on_each_pair's_order": {"agree": 2, "disagree": 1}}, "r²SCAN+rVV10 against rev-vdW-DF2": {"on_each_member's_sign": {"agree": 3, "disagree": 0}, "on_each_pair's_order": {"agree": 2, "disagree": 0, "too_close_to_tell": 1}, "mean_difference": 0.0367, "mean_absolute_difference_as_percent_of_the_mean_size": 7.5, "mean_absolute_difference_in_changes_between_members_as_percent_of_their_mean_size": 8.5}, "optB88-vdW against rev-vdW-DF2": {"on_each_member's_sign": {"agree": 3, "disagree": 0}, "on_each_pair's_order": {"agree": 2, "disagree": 0, "too_close_to_tell": 1}, "mean_difference": -0.1, "mean_absolute_difference_as_percent_of_the_mean_size": 17.3, "mean_absolute_difference_in_changes_between_members_as_percent_of_their_mean_size": 5.7}, "RPBE against rev-vdW-DF2": {"on_each_member's_sign": {"agree": 3, "disagree": 0}, "on_each_pair's_order": {"agree": 2, "disagree": 0, "too_close_to_tell": 1}, "mean_difference": 0.01, "mean_absolute_difference_as_percent_of_the_mean_size": 7.5, "mean_absolute_difference_in_changes_between_members_as_percent_of_their_mean_size": 11.3}}}]}